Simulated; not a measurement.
{"formula": "Zn", "space_group": "P6_3/mmc", "property": "the optical frequencies, with the atoms that move in each", "method": {"name": "lattice dynamics at Γ, starting from the crystal as relaxed in RPBE", "program": "our DFT code", "run_in": "RPBE", "as_run": ["Our DFT code calculated the vibrations at Γ by perturbation theory in RPBE, for the relaxed crystal."], "in_general": "The harmonic frequencies at the zone centre of the primitive cell are calculated in the ground state's own method and magnetic order, for a metal or an insulator. They leave out the longitudinal shift, anharmonicity and the rest of the zone, so they can't show that a crystal is stable. Against 15 or more crystals' measurements, r²SCAN's and HSE06's highest frequency was typically 2 or 3% off, more if soft. Our DFT code gives the force constants, or VASP the forces on displaced atoms, from which our own scripts take them. The scripts impose the crystal's symmetry and the acoustic sum rule, and find the modes."}, "notes": ["Our DFT code calculated the vibrations at Γ by perturbation theory in RPBE, for the relaxed crystal."], "values": {"lowest_optical_vibration_at_Γ_in_cm⁻¹": 59, "highest_vibration_at_Γ_without_the_longitudinal_shift_in_cm⁻¹": 118}, "structure": {"cell": {"a": 2.675, "c": 5.172}, "sites": [["Zn", "2c", "1/3", "2/3", 0.25]], "relaxed_in": "RPBE", "starting_structure": "a measured one from the Crystallography Open Database"}, "notes_on_the_results": {"notes": ["Optical vibrations at Γ in cm⁻¹: 59 (×2), 118.", "The root mean square of all the frequencies at Γ, with the three acoustic ones as zero, is 59 cm⁻¹."]}, "run_times": {"this_calculation": ["Our DFT code, RPBE DFPT Γ-point phonons with their ground state (2 atoms, 7,488 k-points): 26 s on 16 vCPUs (Intel Xeon)."]}}